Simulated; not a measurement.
{"formula": "C6H6Cl2CuN4", "space_group": "P2_1", "property": "Bader charges", "method": {"name": "r²SCAN+rVV10, with Bader's analysis of the density", "program": "our DFT code", "known_error": "In our tests on over 100 crystals, our DFT code's and VASP's mean charges of an element differed by 0.01 e in the median, and by about 0.3 e at most, in perchlorates, where our DFT code's match a calculation with all the electrons."}, "notes": ["Sites are numbered by element in the order of the structure's list, and are given only where an element's atoms differ by 0.05 e or more.", "A Bader charge is not an oxidation state: in a salt it's usually smaller, and in an alloy it also counts how the atoms share the space.", "Our own script averages the atoms' charges, and gives any maximum of the density on a bond between two like atoms of a non-metal or metalloid to those atoms.", "The remaining notes are on the crystal's structure and ground state.", "r²SCAN binds monovalent Cu in halides too weakly against divalent Cu and the metal, by 0.3 to 0.5 eV for each Cu atom in our tests against measurement. So it makes the real CuCl, CuBr and CuI unstable, and halides with less Cu too stable.", "Without a U, the gap in r²SCAN+rVV10 of a compound with moments on an open d shell can be several times too narrow.", "r²SCAN+rVV10 can choose the wrong magnetic order, or give one to a crystal that really has none."], "structure": {"cell": {"a": 3.744, "b": 14.715, "c": 7.607, "beta": 93.14}, "sites": [["Cu", "2a", 0.1393, 0.0017, 0.3571], ["C", "2a", -0.0119, 0.1515, 0.6415], ["C", "2a", 0.0667, 0.157, 0.8194], ["C", "2a", 0.2817, 0.3129, 0.3225], ["C", "2a", 0.2809, 0.0297, 0.7197], ["C", "2a", 0.3993, 0.3369, 0.4903], ["C", "2a", 0.4469, 0.9448, 0.6842], ["N", "2a", 0.1236, 0.0721, 0.5809], ["N", "2a", 0.2478, 0.079, 0.8662], ["N", "2a", 0.3824, 0.382, 0.2144], ["N", "2a", 0.4337, 0.9191, 0.5157], ["H", "2a", 0.0048, 0.2082, 0.914], ["H", "2a", 0.1593, 0.6978, 0.4448], ["H", "2a", 0.1368, 0.2541, 0.2726], ["H", "2a", 0.323, 0.3869, 0.0817], ["H", "2a", 0.3524, 0.0638, 0.9896], ["H", "2a", 0.3697, 0.3025, 0.6134], ["Cl", "2a", 0.1283, 0.8992, 0.1354], ["Cl", "2a", 0.2829, 0.5964, 0.7706]], "relaxed_in": "r²SCAN+rVV10", "starting_structure": "a measured one from the Crystallography Open Database"}, "values": {"mean_charges_e": {"Cu": 1.07, "C": 0.65, "N": -1.31, "H": 0.26, "Cl": -0.66}, "charges_of_unlike_sites_e": {"C1": 0.46, "C2": 0.39, "C3": 0.38, "C4": 1.11, "C5": 0.46, "C6": 1.1, "N1": -1.27, "N2": -1.34, "N3": -1.34, "N4": -1.28, "H1": 0.14, "H2": 0.12, "H3": 0.15, "H4": 0.52, "H5": 0.52, "H6": 0.13}, "mean_basin_volumes_Å3": {"Cu": 11.1, "C": 9.0, "N": 12.8, "H": 4.9, "Cl": 30.4}}, "ground_state": {"method": "r²SCAN+rVV10", "program": "our DFT code", "energy_above_hull_meV_per_atom": 180, "magnetic_order": "antiferromagnetic"}, "run_times": {"this_property": ["Our DFT code, r²SCAN+rVV10 single point with Bader charges (76 atoms, 48 k-points, spin-polarised): 4.4 min on 16 vCPUs (Intel Xeon)."]}}